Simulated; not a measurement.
{"formula": "HfSi", "space_group": "Cmcm", "property": "orbital make-up of the electronic states", "method": {"name": "r²SCAN, with Löwdin's projections of the states", "program": "our DFT code", "known_error": "In our tests on 61 crystals, our DFT code and VASP agreed within 0.05 eV on a centre and 1 point on a share nine times in ten, but another choice of orbitals often changes a share by 10 to 60% of itself, and typically moves a centre by 0.1 eV, or by 0.3 for an early metal's d and 0.7 for a metal's p."}, "notes": ["Our DFT code projects the states on free atoms' orbitals, made orthogonal by Löwdin's method, and our own script averages over energy, so counts and shares are approximate.", "A shell's centre is the mean energy of the middle 80% of its filled states, over all its element's atoms, and its marks are the means around their 10% and 90% points. Its count includes its share of the bonds, so a formally empty shell has one too.", "Energies are from the Fermi level, and states are counted down to −17 eV. A shell may have gaps between its marks, so its centre is a mean and needn't be a level. Weight in a distant band can pull a mark far out, and the centre too.", "Densities of states are of both spins, and are converged to about 5%, except beside narrow peaks and in dips. Those at the Fermi level are averaged over about 0.1 eV, so beside a steep edge they take in its tail.", "The rest of the states lies in shells that aren't named, such as most elements' outer s, or in no orbital, as between the atoms. Most metals' empty p shells aren't projected on, so their neighbours' counts and shares take in part of that weight.", "These states are calculated without spin–orbit coupling, which would split Hf 5d."], "values": {"filled_shells": {"Hf 5d": {"electrons_per_atom": 3.3, "centre_eV": -2.85, "lower_mark_eV": -7.4, "upper_mark_eV": -0.8}, "Si 3p": {"electrons_per_atom": 2.9, "centre_eV": -4.36, "lower_mark_eV": -8.4, "upper_mark_eV": -2.1}}, "states_at_the_fermi_level_per_eV_per_atom": 0.22, "mean_states_per_eV_per_atom_in_ranges_from_the_fermi_level": {"−1.5 to 0 eV": 0.35, "−0.3 to 0 eV": 0.19, "0 to 0.3 eV": 0.29, "0 to 1.5 eV": 0.44}, "shares_at_the_fermi_level_percent": {"Hf 5d": 78, "Si 3p": 14, "the rest": 8}, "states_at_the_fermi_level_per_eV_per_atom_of_its_element": {"Hf 5d": 0.34, "Si 3p": 0.06}}, "structure": {"cell": {"a": 3.695, "b": 9.798, "c": 3.727}, "sites": [["Hf", "4c", 0, 0.146, 0.25], ["Si", "4c", 0, 0.4213, 0.25]], "relaxed_in": "r²SCAN", "starting_structure": "a calculated one from the Alexandria database"}, "ground_state": {"method": "r²SCAN", "program": "our DFT code", "energy_above_hull_meV_per_atom": 0, "magnetic_order": "none"}, "notes_on_the_results": {"notes": ["Within 1.5 eV of the Fermi level the density of states, per eV and atom and averaged over about 0.1 eV, is highest (0.60) at the lower end of that range. Within 1.5 eV of the Fermi level it is lowest (0.18) at −0.20 eV."]}, "run_times": {"this_property": ["Our DFT code, r²SCAN single point with density of states (4 atoms, 10×10×10 k-mesh, 6,498-point k-mesh for the density of states): 13 s on 16 vCPUs (AMD EPYC)."]}}